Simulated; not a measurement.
{"material": "amorphous La₀.₉Hf₀.₁O₀.₉₄N₀.₄ on Ge", "family": "amorphous insulators on silicon, germanium and other cubic channels", "design": {"channel": "Ge", "host": "La", "guest": "Hf", "share": 0.1, "nitrogen": 0.3}, "what": "one periodic stack of amorphous La₀.₉Hf₀.₁O₀.₉₄N₀.₄ and Ge(001), with two interfaces", "formula": "Hf5La44Ge88N24O56", "method": "A stack is periodic, with two abrupt interfaces on Ge(001), and has no native oxide, interlayer, hydrogen or fixed charge. The insulator has just enough extra anions to take the electrons of the faces' cut bonds. The insulator was melted and quenched between the faces by the learned potential PET-MAD, with every mass set to 25 u, under restraints that keep the channel whole, its back bonds free of anions, the anions apart and the film unpolarised. Then r²SCAN relaxed it for up to about eight steps at one k-point, with the channel's inner planes held, and lined up the two sides by the potentials at their atoms. The insulator's edges are medians over 6 cells of the glass alone, which PET-MAD quenched and r²SCAN relaxed. They are from PBE0 with 1/ε∞ of exact exchange, in one snapshot of PET-MAD's zero-point and 300 K vibrations. The channel's edges are HSE06's at r²SCAN's lattice, with the valence edge raised as spin–orbit coupling raises r²SCAN's. The code is our DFT code, but for the channel's lattice and spin–orbit shift and the glass's ε∞, which are VASP's.", "check_against_measurements": {"summary": "This method failed its check, against internal photoemission from one group on 12 channels and photoemission from seven groups on silicon. Between channels, a change in the insulator's conduction edge over the channel's valence edge was 0.68 eV off (root mean square), where 0.5 was allowed and predicting no change gives 0.70. A change of insulator was 0.69 eV off for electrons, against 0.64, and 0.87 for holes, against 0.92. Without silica, both were about twice as far off as predicting no change. Against internal photoemission, the conduction edges of insulators other than silica lay 0.5 eV too low on silicon, on average, and 0.5 eV too high on germanium. Barriers for holes were 0.7 eV too high on average, and Al₂O₃'s and HfO₂'s on silicon 0.9 to 2.3 eV too high. Nine of the alloy channels weren't compared, SiGe among them. The channel's gap, which the barrier for electrons subtracts, is unchecked, as are the density, the permittivity and the bonds.", "properties": {}}, "caveats": ["The potential feels no long-range field, and it sets where the ions near the interface end up, and so the interface's dipole. Melting eight pairs again in r²SCAN moved their mean barriers by up to 0.7 eV, and the standard errors leave that out.", "A stack has a gap if r²SCAN gives it over 0.3 eV at its one k-point. The others are averaged in, and the mean is unsound if they are the majority.", "By our own rule, a cell is partly crystallised if its cations' strongest Bragg peak is over half a perfect crystal's. Glassy ones have 0.15 to 0.4 of it, and some lie between.", "The hybrid's gaps of these glasses can miss those of real films by about 2 eV either way. Silica's is 9.9 eV against a measured 8.9 (Afanas'ev and Stesmans, 2000)."], "against_photoemission": "This very pair wasn't compared. In the check's Hf₂La₂O₇ on Ge, the insulator's conduction edge over the channel's valence edge is 0.71 eV above one group's measured value, and the barrier for holes is 0.65 eV below what follows from that group's gap of the insulator. Nitrogen moves the valence edge, and this design may miss by another amount.", "this_stack": {"electron_barrier_ev": null, "hole_barrier_ev": null, "r2scan_gap_at_one_k_point_ev": 0.037}, "mean_of_all_stacks": {"electron_barrier_ev": null, "hole_barrier_ev": null, "percent_with_a_gap": 40.0}, "partly_crystallised": false, "strongest_bragg_peak_of_the_cations": 0.325, "mean_atom_of_the_channel_faces": {"bonds_to_insulator_anions": 1.75, "bonds_to_insulator_cations": 0.0, "bonds_along_the_face": 0.125, "share_with_under_four_bonds": 0.125}, "largest_force_left_ev_angstrom": 0.064, "quench_ps": 14.1, "structure_from_learned_potential": {"lattice_angstrom": [[11.361, 0.0, 0.0], [0.0, 11.361, 0.0], [0.0, 0.0, 33.946]], "sites_fractional": [["Ge", 0.0142, 0.022, 0.4125], ["Ge", 0.2384, 0.2453, 0.4141], ["Ge", 0.0368, 0.5186, 0.4259], ["Ge", 0.2431, 0.7374, 0.42], ["Ge", 0.5132, 0.0211, 0.4375], ["Ge", 0.7287, 0.2277, 0.422], ["Ge", 0.5233, 0.5303, 0.4234], ["Ge", 0.7432, 0.7204, 0.421], ["Ge", 0.1243, 0.3878, 0.3759], ["Ge", 0.3874, 0.1198, 0.3806], ["Ge", 0.1298, 0.8714, 0.3753], ["Ge", 0.3792, 0.6301, 0.3773], ["Ge", 0.618, 0.3723, 0.3801], ["Ge", 0.8693, 0.1335, 0.3751], ["Ge", 0.6212, 0.8788, 0.3865], ["Ge", 0.8893, 0.6187, 0.3783], ["Ge", 0.0013, 0.256, 0.3348], ["Ge", 0.2567, 0.0022, 0.336], ["Ge", 0.9988, 0.7504, 0.3346], ["Ge", 0.2561, 0.5029, 0.3347], ["Ge", 0.4989, 0.2493, 0.3358], ["Ge", 0.745, 0.9968, 0.3376], ["Ge", 0.5058, 0.7568, 0.3372], ["Ge", 0.7515, 0.4976, 0.3375], ["Ge", 0.125, 0.125, 0.2928], ["Ge", 0.375, 0.375, 0.2928], ["Ge", 0.125, 0.625, 0.2928], ["Ge", 0.375, 0.875, 0.2928], ["Ge", 0.625, 0.125, 0.2928], ["Ge", 0.875, 0.375, 0.2928], ["Ge", 0.625, 0.625, 0.2928], ["Ge", 0.875, 0.875, 0.2928], ["Ge", 0.0, 0.0, 0.251], ["Ge", 0.25, 0.25, 0.251], ["Ge", 0.0, 0.5, 0.251], ["Ge", 0.25, 0.75, 0.251], ["Ge", 0.5, 0.0, 0.251], ["Ge", 0.75, 0.25, 0.251], ["Ge", 0.5, 0.5, 0.251], ["Ge", 0.75, 0.75, 0.251], ["Ge", 0.125, 0.375, 0.2092], ["Ge", 0.375, 0.125, 0.2092], ["Ge", 0.125, 0.875, 0.2092], ["Ge", 0.375, 0.625, 0.2092], ["Ge", 0.625, 0.375, 0.2092], ["Ge", 0.875, 0.125, 0.2092], ["Ge", 0.625, 0.875, 0.2092], ["Ge", 0.875, 0.625, 0.2092], ["Ge", 0.0, 0.25, 0.1673], ["Ge", 0.25, 0.0, 0.1673], ["Ge", 0.0, 0.75, 0.1673], ["Ge", 0.25, 0.5, 0.1673], ["Ge", 0.5, 0.25, 0.1673], ["Ge", 0.75, 0.0, 0.1673], ["Ge", 0.5, 0.75, 0.1673], ["Ge", 0.75, 0.5, 0.1673], ["Ge", 0.125, 0.125, 0.1255], ["Ge", 0.375, 0.375, 0.1255], ["Ge", 0.125, 0.625, 0.1255], ["Ge", 0.375, 0.875, 0.1255], ["Ge", 0.625, 0.125, 0.1255], ["Ge", 0.875, 0.375, 0.1255], ["Ge", 0.625, 0.625, 0.1255], ["Ge", 0.875, 0.875, 0.1255], ["Ge", 0.0058, 0.994, 0.0853], ["Ge", 0.2491, 0.2539, 0.0837], ["Ge", 0.0019, 0.4985, 0.0824], ["Ge", 0.2564, 0.7471, 0.0806], ["Ge", 0.5008, 0.9966, 0.0816], ["Ge", 0.7503, 0.25, 0.0836], ["Ge", 0.4996, 0.4996, 0.0841], ["Ge", 0.7511, 0.7504, 0.0838], ["Ge", 0.1305, 0.3794, 0.0384], ["Ge", 0.3677, 0.1238, 0.0418], ["Ge", 0.1411, 0.8893, 0.04], ["Ge", 0.3872, 0.6218, 0.0383], ["Ge", 0.6291, 0.3827, 0.0424], ["Ge", 0.8794, 0.1185, 0.0457], ["Ge", 0.6235, 0.8644, 0.0399], ["Ge", 0.8778, 0.6279, 0.0421], ["Ge", 0.0367, 0.2067, 0.0074], ["Ge", 0.2035, 0.063, 0.9971], ["Ge", 0.0, 0.7706, 0.0047], ["Ge", 0.2833, 0.4791, 0.994], ["Ge", 0.4863, 0.2644, 0.005], ["Ge", 0.7766, 0.9732, 0.0033], ["Ge", 0.5249, 0.7243, 0.9934], ["Ge", 0.73, 0.529, 0.9999], ["La", 0.8255, 0.9275, 0.4958], ["O", 0.2817, 0.2888, 0.4627], ["La", 0.0572, 0.92, 0.8214], ["O", 0.6866, 0.1412, 0.7998], ["La", 0.1301, 0.7809, 0.5709], ["N", 0.6476, 0.3174, 0.6942], ["N", 0.2604, 0.7955, 0.5159], ["O", 0.0474, 0.3902, 0.8988], ["O", 0.5475, 0.1948, 0.9621], ["N", 0.3308, 0.5812, 0.7988], ["O", 0.1877, 0.6729, 0.8599], ["O", 0.1337, 0.123, 0.5239], ["La", 0.0604, 0.6166, 0.6619], ["O", 0.4997, 0.9996, 0.7778], ["O", 0.9778, 0.6285, 0.5978], ["La", 0.9449, 0.4471, 0.7458], ["La", 0.0005, 0.0655, 0.5806], ["Hf", 0.1761, 0.1328, 0.7337], ["O", 0.8538, 0.1168, 0.5335], ["La", 0.2724, 0.7649, 0.9213], ["N", 0.4203, 0.0245, 0.4827], ["N", 0.6848, 0.8405, 0.8892], ["O", 0.2254, 0.0786, 0.9449], ["O", 0.6773, 0.8981, 0.55], ["O", 0.1258, 0.1402, 0.4291], ["Hf", 0.1507, 0.6075, 0.8028], ["O", 0.8571, 0.9313, 0.8033], ["La", 0.2983, 0.6022, 0.497], ["O", 0.5317, 0.4826, 0.6276], ["O", 0.8854, 0.8677, 0.9852], ["O", 0.0304, 0.7399, 0.7913], ["N", 0.0007, 0.8034, 0.698], ["La", 0.5567, 0.9541, 0.9237], ["La", 0.6617, 0.9356, 0.8233], ["O", 0.9489, 0.8676, 0.5504], ["O", 0.9957, 0.2629, 0.6112], ["La", 0.4978, 0.8178, 0.741], ["N", 0.161, 0.6107, 0.4419], ["O", 0.015, 0.9544, 0.8879], ["N", 0.4264, 0.6346, 0.5618], ["La", 0.8567, 0.7767, 0.7499], ["O", 0.7415, 0.0278, 0.9557], ["O", 0.1821, 0.9728, 0.5885], ["N", 0.6334, 0.6223, 0.9715], ["La", 0.8827, 0.8201, 0.913], ["N", 0.2827, 0.1858, 0.7814], ["O", 0.5098, 0.1024, 0.8725], ["La", 0.8195, 0.5202, 0.4814], ["O", 0.7965, 0.2714, 0.8875], ["O", 0.235, 0.5315, 0.947], ["N", 0.1399, 0.087, 0.673], ["La", 0.8928, 0.4423, 0.8539], ["O", 0.8465, 0.3463, 0.7941], ["Hf", 0.996, 0.9825, 0.6873], ["O", 0.4373, 0.9908, 0.5805], ["O", 0.9019, 0.4503, 0.6736], ["La", 0.2036, 0.9576, 0.4767], ["O", 0.2076, 0.7389, 0.6325], ["La", 0.4695, 0.8401, 0.5381], ["La", 0.5578, 0.1989, 0.7479], ["La", 0.2802, 0.4726, 0.8736], ["O", 0.885, 0.6132, 0.9013], ["O", 0.3615, 0.8789, 0.8737], ["O", 0.9507, 0.4003, 0.5205], ["O", 0.2304, 0.236, 0.8662], ["La", 0.883, 0.1414, 0.7754], ["La", 0.7614, 0.243, 0.9507], ["O", 0.1395, 0.5863, 0.7399], ["La", 0.8953, 0.4275, 0.583], ["N", 0.5466, 0.7496, 0.8093], ["O", 0.454, 0.3677, 0.885], ["N", 0.6486, 0.6074, 0.4428], ["N", 0.0603, 0.259, 0.7498], ["La", 0.718, 0.9296, 0.6607], ["O", 0.7175, 0.3301, 0.597], ["La", 0.3809, 0.6246, 0.6377], ["La", 0.687, 0.5376, 0.6812], ["La", 0.5228, 0.2783, 0.6396], ["O", 0.4872, 0.596, 0.7155], ["O", 0.8253, 0.7387, 0.467], ["O", 0.0266, 0.1496, 0.8291], ["La", 0.6589, 0.1174, 0.5638], ["O", 0.2796, 0.8486, 0.7958], ["La", 0.0545, 0.1623, 0.8992], ["La", 0.0042, 0.5154, 0.9463], ["O", 0.6819, 0.4978, 0.8485], ["Hf", 0.1428, 0.2692, 0.808], ["O", 0.5323, 0.3548, 0.7871], ["O", 0.3181, 0.2077, 0.6139], ["Hf", 0.3803, 0.7311, 0.8312], ["N", 0.0945, 0.4457, 0.8158], ["O", 0.9704, 0.2227, 0.9598], ["O", 0.3531, 0.8552, 0.6943], ["La", 0.3219, 0.1343, 0.5511], ["O", 0.7966, 0.3159, 0.4598], ["N", 0.4504, 0.8007, 0.9546], ["La", 0.1672, 0.2951, 0.6471], ["O", 0.7523, 0.5647, 0.5472], ["N", 0.3807, 0.1569, 0.6948], ["La", 0.5635, 0.4827, 0.56], ["La", 0.6206, 0.2888, 0.8461], ["O", 0.4984, 0.268, 0.5414], ["O", 0.0557, 0.7262, 0.9577], ["La", 0.3252, 0.4756, 0.7325], ["La", 0.8031, 0.7428, 0.5807], ["O", 0.8513, 0.0728, 0.7059], ["La", 0.4793, 0.2709, 0.4733], ["N", 0.6356, 0.1256, 0.4515], ["N", 0.2435, 0.4903, 0.6653], ["N", 0.0791, 0.9929, 0.7503], ["La", 0.3812, 0.2121, 0.9156], ["O", 0.4636, 0.4831, 0.472], ["O", 0.814, 0.4382, 0.9673], ["N", 0.7745, 0.5856, 0.7445], ["O", 0.4122, 0.6364, 0.8829], ["N", 0.3472, 0.2538, 0.7034], ["La", 0.9865, 0.2227, 0.487], ["La", 0.3065, 0.9843, 0.6416], ["La", 0.3604, 0.0363, 0.8225], ["La", 0.8117, 0.2389, 0.6603], ["O", 0.6817, 0.8719, 0.7251], ["O", 0.3738, 0.3526, 0.9788], ["N", 0.9877, 0.9917, 0.4633], ["La", 0.6163, 0.6373, 0.8958], ["La", 0.6049, 0.5485, 0.7852], ["O", 0.7151, 0.7253, 0.6409], ["La", 0.1832, 0.8065, 0.733], ["O", 0.9078, 0.9672, 0.6343], ["N", 0.6577, 0.1087, 0.6314]]}, "structure_after_r2scan": {"lattice_angstrom": [[11.361, 0.0, 0.0], [0.0, 11.361, 0.0], [0.0, 0.0, 33.946]], "sites_fractional": [["Ge", 0.012, 0.0176, 0.4113], ["Ge", 0.2325, 0.2407, 0.4125], ["Ge", 0.038, 0.5204, 0.4281], ["Ge", 0.2489, 0.7388, 0.4193], ["Ge", 0.5123, 0.0177, 0.4344], ["Ge", 0.7275, 0.2263, 0.4192], ["Ge", 0.522, 0.5246, 0.4203], ["Ge", 0.7424, 0.7142, 0.4189], ["Ge", 0.1219, 0.3876, 0.375], ["Ge", 0.3837, 0.1171, 0.3784], ["Ge", 0.1293, 0.8666, 0.3745], ["Ge", 0.3794, 0.6274, 0.3759], ["Ge", 0.6191, 0.3705, 0.3775], ["Ge", 0.8697, 0.1296, 0.3737], ["Ge", 0.6232, 0.8756, 0.3844], ["Ge", 0.8904, 0.614, 0.3766], ["Ge", 0.001, 0.2549, 0.3343], ["Ge", 0.2521, 0.9991, 0.3352], ["Ge", 0.9971, 0.7491, 0.3339], ["Ge", 0.2547, 0.5022, 0.3344], ["Ge", 0.4973, 0.2477, 0.3348], ["Ge", 0.7445, 0.996, 0.3363], ["Ge", 0.5046, 0.7544, 0.3363], ["Ge", 0.7511, 0.4981, 0.3362], ["Ge", 0.125, 0.125, 0.2928], ["Ge", 0.375, 0.375, 0.2928], ["Ge", 0.125, 0.625, 0.2928], ["Ge", 0.375, 0.875, 0.2928], ["Ge", 0.625, 0.125, 0.2928], ["Ge", 0.875, 0.375, 0.2928], ["Ge", 0.625, 0.625, 0.2928], ["Ge", 0.875, 0.875, 0.2928], ["Ge", 0.0, 0.0, 0.251], ["Ge", 0.25, 0.25, 0.251], ["Ge", 0.0, 0.5, 0.251], ["Ge", 0.25, 0.75, 0.251], ["Ge", 0.5, 0.0, 0.251], ["Ge", 0.75, 0.25, 0.251], ["Ge", 0.5, 0.5, 0.251], ["Ge", 0.75, 0.75, 0.251], ["Ge", 0.125, 0.375, 0.2092], ["Ge", 0.375, 0.125, 0.2092], ["Ge", 0.125, 0.875, 0.2092], ["Ge", 0.375, 0.625, 0.2092], ["Ge", 0.625, 0.375, 0.2092], ["Ge", 0.875, 0.125, 0.2092], ["Ge", 0.625, 0.875, 0.2092], ["Ge", 0.875, 0.625, 0.2092], ["Ge", 0.0, 0.25, 0.1673], ["Ge", 0.25, 0.0, 0.1673], ["Ge", 0.0, 0.75, 0.1673], ["Ge", 0.25, 0.5, 0.1673], ["Ge", 0.5, 0.25, 0.1673], ["Ge", 0.75, 0.0, 0.1673], ["Ge", 0.5, 0.75, 0.1673], ["Ge", 0.75, 0.5, 0.1673], ["Ge", 0.125, 0.125, 0.1255], ["Ge", 0.375, 0.375, 0.1255], ["Ge", 0.125, 0.625, 0.1255], ["Ge", 0.375, 0.875, 0.1255], ["Ge", 0.625, 0.125, 0.1255], ["Ge", 0.875, 0.375, 0.1255], ["Ge", 0.625, 0.625, 0.1255], ["Ge", 0.875, 0.875, 0.1255], ["Ge", 0.0037, 0.9959, 0.0856], ["Ge", 0.2488, 0.2535, 0.084], ["Ge", 0.9996, 0.5, 0.0826], ["Ge", 0.254, 0.7488, 0.0812], ["Ge", 0.4996, 0.9972, 0.0819], ["Ge", 0.7475, 0.252, 0.0838], ["Ge", 0.4964, 0.5019, 0.0845], ["Ge", 0.7486, 0.7522, 0.084], ["Ge", 0.1267, 0.3776, 0.0392], ["Ge", 0.3669, 0.1238, 0.0416], ["Ge", 0.1366, 0.8885, 0.0402], ["Ge", 0.3824, 0.6234, 0.0383], ["Ge", 0.6248, 0.3844, 0.0429], ["Ge", 0.8756, 0.12, 0.046], ["Ge", 0.6181, 0.8636, 0.0393], ["Ge", 0.8723, 0.6268, 0.0423], ["Ge", 0.0323, 0.2069, 0.0079], ["Ge", 0.199, 0.0635, 0.9989], ["Ge", 0.9939, 0.7706, 0.0055], ["Ge", 0.2776, 0.4781, 0.995], ["Ge", 0.4821, 0.2673, 0.0051], ["Ge", 0.7739, 0.9733, 0.0045], ["Ge", 0.5179, 0.7227, 0.9919], ["Ge", 0.7227, 0.5301, 0.9997], ["La", 0.8214, 0.9225, 0.4959], ["O", 0.2766, 0.2828, 0.4606], ["La", 0.0494, 0.9091, 0.8211], ["O", 0.6752, 0.1362, 0.8013], ["La", 0.1233, 0.7704, 0.5694], ["N", 0.6405, 0.3126, 0.6933], ["N", 0.2552, 0.7933, 0.5142], ["O", 0.0484, 0.3944, 0.8998], ["O", 0.5447, 0.1997, 0.9622], ["N", 0.3149, 0.5899, 0.7916], ["O", 0.1736, 0.6689, 0.856], ["O", 0.1273, 0.1232, 0.5242], ["La", 0.0492, 0.6096, 0.6614], ["O", 0.4903, 0.9965, 0.7765], ["O", 0.9694, 0.6218, 0.5966], ["La", 0.9308, 0.4381, 0.7449], ["La", 0.9917, 0.0591, 0.581], ["Hf", 0.1613, 0.1247, 0.7333], ["O", 0.848, 0.1122, 0.5321], ["La", 0.2595, 0.7623, 0.9206], ["N", 0.421, 0.0133, 0.4792], ["N", 0.6748, 0.8382, 0.8904], ["O", 0.2189, 0.0737, 0.9467], ["O", 0.6719, 0.894, 0.5488], ["O", 0.1187, 0.1382, 0.4263], ["Hf", 0.1367, 0.5987, 0.8003], ["O", 0.8442, 0.921, 0.8047], ["La", 0.2987, 0.5983, 0.4974], ["O", 0.5234, 0.4749, 0.6267], ["O", 0.8799, 0.8673, 0.9858], ["O", 0.0195, 0.7337, 0.7885], ["N", 0.9857, 0.7985, 0.6944], ["La", 0.554, 0.9539, 0.9268], ["La", 0.6491, 0.9298, 0.8245], ["O", 0.9418, 0.8608, 0.5502], ["O", 0.9855, 0.2567, 0.6102], ["La", 0.4804, 0.8102, 0.742], ["N", 0.1598, 0.616, 0.4402], ["O", 0.0115, 0.9446, 0.8887], ["N", 0.4202, 0.6237, 0.5571], ["La", 0.8423, 0.7732, 0.749], ["O", 0.7371, 0.0277, 0.9571], ["O", 0.17, 0.9623, 0.5871], ["N", 0.6277, 0.622, 0.9703], ["La", 0.8738, 0.8129, 0.9135], ["N", 0.2662, 0.175, 0.7811], ["O", 0.5034, 0.0962, 0.8745], ["La", 0.8144, 0.514, 0.481], ["O", 0.7881, 0.2722, 0.8888], ["O", 0.2256, 0.5303, 0.9488], ["N", 0.1223, 0.0789, 0.6721], ["La", 0.8845, 0.4385, 0.855], ["O", 0.834, 0.3425, 0.7955], ["Hf", 0.977, 0.9783, 0.6877], ["O", 0.4229, 0.9772, 0.5799], ["O", 0.8935, 0.4451, 0.6704], ["La", 0.2007, 0.95, 0.4763], ["O", 0.2015, 0.7311, 0.6307], ["La", 0.4647, 0.8339, 0.5366], ["La", 0.553, 0.1924, 0.7474], ["La", 0.2532, 0.4631, 0.8759], ["O", 0.883, 0.6105, 0.9012], ["O", 0.3362, 0.8742, 0.8715], ["O", 0.9438, 0.3973, 0.5195], ["O", 0.2175, 0.2267, 0.8666], ["La", 0.8714, 0.1321, 0.7767], ["La", 0.7576, 0.2429, 0.9517], ["O", 0.1161, 0.573, 0.7377], ["La", 0.888, 0.4223, 0.5827], ["N", 0.5329, 0.7427, 0.8113], ["O", 0.4349, 0.3606, 0.8833], ["N", 0.6454, 0.6038, 0.4395], ["N", 0.0469, 0.251, 0.7499], ["La", 0.6961, 0.9244, 0.6598], ["O", 0.7094, 0.3191, 0.5942], ["La", 0.3743, 0.6182, 0.6389], ["La", 0.6763, 0.5338, 0.6806], ["La", 0.5078, 0.2713, 0.6421], ["O", 0.4765, 0.5888, 0.7115], ["O", 0.8213, 0.7349, 0.4647], ["O", 0.0161, 0.1396, 0.8301], ["La", 0.6529, 0.1185, 0.564], ["O", 0.2698, 0.8517, 0.7934], ["La", 0.0495, 0.1491, 0.8999], ["La", 0.9968, 0.5125, 0.948], ["O", 0.6709, 0.4958, 0.8491], ["Hf", 0.1304, 0.259, 0.8085], ["O", 0.5234, 0.349, 0.7865], ["O", 0.3047, 0.1975, 0.6147], ["Hf", 0.3617, 0.7269, 0.8301], ["N", 0.0895, 0.4365, 0.8164], ["O", 0.9699, 0.2259, 0.96], ["O", 0.3388, 0.8433, 0.6936], ["La", 0.3129, 0.1265, 0.5524], ["O", 0.7945, 0.3141, 0.457], ["N", 0.4417, 0.7966, 0.9528], ["La", 0.1526, 0.2858, 0.648], ["O", 0.7454, 0.5571, 0.5463], ["N", 0.3698, 0.1409, 0.6957], ["La", 0.5587, 0.4701, 0.5604], ["La", 0.6104, 0.2855, 0.8464], ["O", 0.4899, 0.2593, 0.5402], ["O", 0.0477, 0.723, 0.9589], ["La", 0.314, 0.4668, 0.7317], ["La", 0.7934, 0.7372, 0.5802], ["O", 0.8314, 0.0667, 0.708], ["La", 0.4734, 0.2637, 0.4723], ["N", 0.6295, 0.127, 0.447], ["N", 0.2381, 0.4806, 0.6645], ["N", 0.0588, 0.9857, 0.7492], ["La", 0.3755, 0.2072, 0.9161], ["O", 0.4612, 0.4744, 0.4673], ["O", 0.8065, 0.4377, 0.9677], ["N", 0.7643, 0.5819, 0.7439], ["O", 0.3923, 0.6321, 0.8817], ["N", 0.3334, 0.2358, 0.7058], ["La", 0.9809, 0.2171, 0.487], ["La", 0.2902, 0.9722, 0.6414], ["La", 0.3523, 0.0329, 0.8223], ["La", 0.8006, 0.2278, 0.6593], ["O", 0.6641, 0.8596, 0.7234], ["O", 0.3702, 0.3553, 0.9791], ["N", 0.9817, 0.9902, 0.4619], ["La", 0.5957, 0.6382, 0.8942], ["La", 0.5972, 0.5433, 0.7852], ["O", 0.6957, 0.7209, 0.6382], ["La", 0.1668, 0.798, 0.7319], ["O", 0.8832, 0.9796, 0.6347], ["N", 0.6361, 0.1054, 0.6315]]}, "definitions": "The barrier for holes is the channel's valence edge less the insulator's, and that for electrons is the insulator's conduction edge less the channel's. By our own rule, the glass's valence edge passes over one filled level for every 20 anions, which in oxides usually puts it 0.2 to 0.7 eV under the highest, and with nitrogen can put it further. Its conduction edge passes over up to as many empty levels that are spread over fewer than ten atoms.", "notes_on_the_results": {"why_null": "Most of this design's stacks have no gap, so charge can cross their interfaces and pin the line-up. The mean barriers are left null, as are those of each stack with no gap."}, "run_times": ["r²SCAN and HSE06 on the channel's crystal in our DFT code (8 atoms): 44 s on 16 vCPUs (Intel Xeon).", "melt, quench and vibrations of the glass with PET-MAD, 6 runs (94 atoms): 1,644 to 1,760 s each on 4 vCPUs (AMD EPYC).", "r²SCAN relaxation of the glass in our DFT code, 6 runs (94 atoms): 402 to 1,306 s each on 16 vCPUs (AMD EPYC, Intel Xeon).", "levels of the glass in our DFT code, once with HSE06 and twice with dielectric-dependent PBE0, 6 runs (94 atoms): 404 to 981 s each on 16 vCPUs (AMD EPYC, Intel Xeon).", "melt and quench of the insulator on the channel with PET-MAD, 10 runs (217 atoms): 721 to 1,176 s each on 16 vCPUs (AMD EPYC, Intel Xeon).", "r²SCAN relaxation of the stack in our DFT code, 10 runs (217 atoms): 550 to 1,629 s each on 16 vCPUs (AMD EPYC, Intel Xeon)."]}